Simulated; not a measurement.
{"formula": "AgCd2InSe4", "space_group": "I-42m", "property": "spin–orbit splittings at the band edges", "method": {"name": "r²SCAN with spin–orbit coupling", "program": "dft", "known_error": "In our tests on 11 semiconductors with no atom heavier than tellurium, r²SCAN's split-off energies were typically 5% under the measured ones (in Carrier and Wei, arXiv:cond-mat/0403409), while its gaps are usually too narrow, and its spin splittings have had only one test against measurement (Sakano et al., arXiv:1205.3005)."}, "notes": ["The bands, and so the gap, were made self-consistent with spin–orbit coupling, with no atom moved.", "The remaining notes are on the crystal's structure and ground state.", "r²SCAN+rVV10 puts Cu's and Ag's filled d levels too high, so such a compound's gap is typically 0.6 to 1.1 eV too narrow, and can close."], "caution": "Some of these results are doubtful; see the notes after them.", "structure": {"cell": {"a": 6.115, "c": 11.983}, "sites": [["Ag", "2a", 0, 0, 0], ["Cd", "4d", 0, 0.5, 0.25], ["In", "2b", 0, 0, 0.5], ["Se", "8i", 0.2468, 0.2468, 0.3769]], "relaxed_in": "r²SCAN+rVV10", "starting_structure": "a calculated one from the Alexandria database"}, "values": {"r²SCAN_gap_without_the_coupling_eV": 0.69, "r²SCAN_gap_with_the_coupling_eV": 0.63, "valence_top_at": "Γ", "conduction_bottom_at": "Γ", "valence_split_off_energy_eV": 0.25, "valence_spin_splitting_meV": 4, "valence_spin_splitting_coefficient_α_eV_Å": 0.19, "conduction_spin_splitting_meV": 0, "conduction_spin_splitting_coefficient_α_eV_Å": "under 0.05"}, "ground_state": {"method": "r²SCAN+rVV10", "program": "dft", "energy_above_hull_meV_per_atom": 1, "magnetic_order": "none"}, "notes_on_the_results": {"notes": ["r²SCAN's gap with the coupling, 0.63 eV, is well under HSE06's with spin–orbit coupling, 1.13, which can make the spin splittings many times too large.", "Without the coupling, the valence edge at Γ has three levels within 105 meV. With it, the second pair of levels there lies 76 meV lower than the first, and the third 297 meV lower. That fits one threefold level which the crystal field has split, with a split-off energy of 247 meV, though the levels' orbitals weren't examined.", "Without the coupling, the conduction edge isn't a threefold level that lies clear of the other bands, so it gets no split-off energy.", "Spins at the valence edge: the band's two branches lie 4.3 meV apart. The edge lies 0.011 Å⁻¹ from Γ, where time reversal makes them meet, and under 1 meV higher than the band there. Near Γ they part by 2αk, with a linear coefficient α of 0.19 eV Å across [0 0 1] and next to nothing along it. The spins turn the opposite way to k as k goes round the point, in Dresselhaus's pattern. Their component along any one axis makes up at most 50% of their squared length, with each direction of k weighted by its splitting squared.", "Spins at the conduction edge: the band's two branches lie within 1 meV of each other. Near Γ they have no splitting that is linear in k, or one with a coefficient under 0.05 eV Å."]}, "run_times": {"this_property": ["r²SCAN single point, 2 runs (8 atoms): 5 s (75 k-points) and 15 s (200 k-points) on 4 vCPUs (AMD EPYC).", "r²SCAN single point with band energies, 2 runs (8 atoms, 5×5×5 k-mesh): 14 s (bands at 3 k-points) and 34 s (bands at 70 k-points) on 4 vCPUs (AMD EPYC).", "r²SCAN+SOC single point with band energies (8 atoms, 75 k-points, with a search for the band edges): 66 s on 16 vCPUs (AMD EPYC).", "Together these used 22 vCPU-minutes."]}}